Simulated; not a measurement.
{"formula": "Ce2EuS2F4", "space_group": "I4/mmm", "property": "plasma frequency and Fermi velocity", "method": {"name": "r²SCAN", "program": "The DFT code and BoltzTraP2 26.3.1", "known_error": "In our tests on 28 metals, its plasma frequencies missed the measured ones by 13% in the median and were mostly too high, most of all in the magnets Fe and FeSn, at 1.7 and 2.6 times the measured."}, "notes": ["BoltzTraP2 interpolated the bands from 554 irreducible k-points. The sums over the Fermi surface are at 300 K, without spin–orbit coupling, averaged over magnetic domains. The plasma frequency is Drude's, unscreened. All electrons are taken to have one mean free path λ, which isn't calculated. Correlations that make electrons heavier are left out.", "r²SCAN puts europium's filled 4f states too high, so the real crystal may be a semiconductor, with no Fermi surface.", "These are the figures of the magnetic order that is given, and can change much with that order.", "Where Ce's 4f states lie at the Fermi level, their correlation can make the real velocity and plasma frequency far lower.", "The remaining notes are on the crystal's structure and ground state.", "r²SCAN leaves the 4f electron of trivalent Ce at the Fermi level, which can make an insulator a metal. A partly filled 4f shell has several states in r²SCAN, and a calculation can end in one that is up to 0.1 eV per atom above the lowest. r²SCAN can make the volume of a compound of divalent Eu 5% too small.", "r²SCAN can give a metal moments that are too large, or that the real one lacks, and can choose the wrong order."], "caution": "The crystal's structure or ground state is in some doubt; see the notes after the results.", "values": {"plasma_frequency_eV": 0.78, "rms_fermi_velocity_1e5_m_per_s": 0.71, "resistivity_times_mean_free_path_1e-16_ohm_m2": 109, "lowest_plasma_frequency_eV": 0.21, "highest_plasma_frequency_eV": 0.94, "resistivity_times_mean_free_path_along_best_axis_1e-16_ohm_m2": 75.9, "resistivity_times_mean_free_path_along_worst_axis_1e-16_ohm_m2": 907, "spin_polarisation_of_current_percent": -16}, "structure": {"cell": {"a": 4.019, "c": 19.703}, "sites": [["Ce", "4e", 0, 0, 0.343], ["Eu", "2a", 0, 0, 0], ["S", "4e", 0, 0, 0.196], ["F", "8g", 0, 0.5, 0.0716]], "relaxed_in": "r²SCAN", "starting_structure": "a calculated one, made by putting other elements into a structure from the Materials Project or the Crystallography Open Database and relaxing it with the learned potential PET-OMat"}, "ground_state": {"method": "r²SCAN", "program": "dft", "energy_above_hull_meV_per_atom": 17, "magnetic_order": "ferromagnetic", "kind_of_order_is_decided_in_this_method": false}, "notes_on_the_results": {"notes": ["The plasma frequency is 0.94 eV in the ab plane and 0.21 along c, with a root mean square of 0.78.", "The resistivity times λ is 75.9 × 10⁻¹⁶ Ω m² in the ab plane and 907 along c, with a harmonic mean of 109.", "The mean plasma frequency is 0.50 eV for the majority spin and 0.59 eV for the minority spin, which add in squares. In these sums the two spins have 0.79 and 0.02 states per eV and atom, with root-mean-square velocities of 0.47 and 3.49 × 10⁵ m/s. With one relaxation time, the current's spin polarisation is 16%, in favour of the minority spin.", "The remaining notes are on the crystal's structure and ground state.", "The magnetic order is undecided, since the lowest states are too close to rank with confidence.", "A distortion to a lower symmetry strains the crystal by up to 0.2%, which is averaged out in the structure that is given.", "r²SCAN puts europium's filled 4f states too high, which often closes a gap, and then makes its magnetic order unreliable. In that functional the crystal's electrons nearly fill whole bands, so the real one may well be a semiconductor."]}, "run_times": {"this_property": ["r²SCAN single point with band energies, 5 runs (9 atoms, 576 k-points, spin-polarised): from 48 s (bands at 554 k-points) to 2.4 min (bands at 88 k-points) on 16 vCPUs, summing to 9.8 min.", "BoltzTraP2, band interpolation and Boltzmann transport, 3 runs (9 atoms, 15 bands): from 5 s (88 irreducible k-points) to 6 s (244 irreducible k-points) on 4 vCPUs, summing to 16 s.", "Together these used 2.6 vCPU-hours."]}}